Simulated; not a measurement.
{"formula": "C5H6ClN3O2", "space_group": "P-1", "property": "Bader charges", "method": {"name": "r²SCAN+rVV10, with Bader's analysis of the density", "program": "our DFT code", "known_error": "In our tests on over 100 crystals, our DFT code's and VASP's mean charges of an element differed by 0.01 e in the median, and by about 0.3 e at most, in perchlorates, where our DFT code's match a calculation with all the electrons."}, "notes": ["Sites are numbered by element in the order of the structure's list, and are given only where an element's atoms differ by 0.05 e or more.", "A Bader charge is not an oxidation state: in a salt it's usually smaller, and in an alloy it also counts how the atoms share the space.", "Our own script averages the atoms' charges, and gives any maximum of the density on a bond between two like atoms of a non-metal or metalloid to those atoms.", "The remaining notes are on the crystal's structure and ground state.", "In a crystal of molecules, the gap in r²SCAN+rVV10 was typically 35 to 45% narrower than by G₀W₀ in our tests."], "structure": {"cell": {"a": 6.64, "b": 6.938, "c": 8.413, "alpha": 66.74, "beta": 81.18, "gamma": 70.46}, "sites": [["C", "2i", 0.2337, 0.2566, 0.1894], ["C", "2i", 0.2389, 0.7311, 0.09], ["C", "2i", 0.2449, 0.5702, 0.2695], ["C", "2i", 0.2492, 0.2564, 0.4841], ["C", "2i", 0.2612, 0.4128, 0.5432], ["H", "2i", 0.0834, 0.7813, 0.0331], ["H", "2i", 0.1036, 0.1835, 0.2268], ["H", "2i", 0.2099, 0.3812, 0.0597], ["H", "2i", 0.2683, 0.8756, 0.0909], ["H", "2i", 0.3603, 0.6634, 0.0069], ["H", "2i", 0.385, 0.1287, 0.1919], ["O", "2i", 0.2672, 0.5442, 0.7507], ["O", "2i", 0.2968, 0.1974, 0.8279], ["N", "2i", 0.2382, 0.359, 0.3093], ["N", "2i", 0.2571, 0.6055, 0.4095], ["N", "2i", 0.2759, 0.3838, 0.7162], ["Cl", "2i", 0.2431, 0.9957, 0.5814]], "relaxed_in": "r²SCAN+rVV10", "starting_structure": "a measured one from the Crystallography Open Database"}, "values": {"mean_charges_e": {"C": 0.59, "H": 0.08, "O": -0.52, "N": -0.75, "Cl": -0.09}, "charges_of_unlike_sites_e": {"C1": 0.3, "C2": 0.01, "C3": 1.07, "C4": 0.63, "C5": 0.92, "N1": -1.3, "N2": -1.21, "N3": 0.26}, "mean_basin_volumes_Å3": {"C": 8.0, "H": 6.2, "O": 15.5, "N": 11.1, "Cl": 26.4}}, "ground_state": {"method": "r²SCAN+rVV10", "program": "our DFT code", "energy_above_hull_meV_per_atom": 444, "magnetic_order": "none"}, "notes_on_the_results": {"notes": ["The remaining notes are on the crystal's structure and ground state.", "Its volume ends 6% smaller than in the measured structure from which it began. The calculation leaves out thermal and zero-point expansion."]}, "run_times": {"this_property": ["Our DFT code, r²SCAN+rVV10 single point with Bader charges (34 atoms, 120 k-points): 33 s on 16 vCPUs (Intel Xeon)."]}}